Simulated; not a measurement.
{"material": "amorphous SiO₂/largely crystalline HfO₂ with an oxide layer of 50% B and 50% Sr", "family": "dipole layers between amorphous silica and largely crystalline hafnia", "design": {"dopant": "B", "codopant": "Sr", "share": 50}, "added_cations_1e14_per_cm2": {"B": 3.63, "Sr": 3.63}, "method": "Learned potentials made this structure. NEP89 quenched the two films, and PET-MAD relaxed them, and then, with every mass set to 25 u, melted the middle of the stack at 5000 K, held it at 3200 K for 4.5 ps, cooled it to 1400 K in 9 ps and then to 100 K, and relaxed it. r²SCAN at 500 eV (PAW, Γ point, dipole correction) then relaxed it for up to 12 steps, towards 0.12 eV/Å. Atoms tagged 0 stayed where the potentials put them, and those tagged 2 moved as one body. The undoped stacks' and crystalline oxides' values were calculated beforehand in the DFT code, with the same PAW files. A threshold shift is the vacuum step of a blank, which is the same stack with a layer of HfO₂, less this stack's.", "check_against_measurements": "This method missed its check: for six elements, differences between mean shifts were 0.32 V off, where 0.25 was allowed and predicting no change gives 0.44. That supports a large change's direction, and not its size. The other quantities are unchecked. No measured shift was compared for B. Measured with Sr alone, in other stacks: the most negative of five caps of unknown dose (Kirsch et al., Applied Physics Letters, 2008), whose shifts were 0.25 to 0.6 V in size (Sivasubramani et al., VLSI Symposium 2007).", "limits": "There is no silicon channel, gate metal or fixed charge, and the layer was put at the interface by hand. The potentials have no explicit long-range electrostatics. PET-MAD's energies favour large dipoles more than r²SCAN's do, so it probably exaggerates differences between layers. The slab's free faces can set its gap. The melt's height is fixed by an assumed volume for each oxide, which the added thickness mostly repeats.", "note": "This is one small glass. Its step scatters from glass to glass by 0.6 to 1.2 V, depending on the layer, so only the mean of many is a prediction. A state's shares are as the DFT code divides it among the atoms, and another division would give other shares.", "zero_of_the_shifts": "The blank only adds HfO₂ to HfO₂, which should shift nothing, yet its vacuum step lies 0.26 ± 0.05 V from that of the stack with no layer, for an unknown cause. So the zero of these shifts is unsure by about that much, and those from the blank were mostly more negative than the measured ones.", "threshold_shift_of_all_cells_V": {"mean": -0.779, "standard_error": 0.09, "cells": 127, "mean_from_the_stack_with_no_layer": -0.516}, "r2SCAN": {"vacuum_step_hafnia_less_silica_eV": -0.835, "slab_gap_eV": 4.482, "highest_filled_state_shares": {"Si": 0.04, "O": 0.95, "Hf": 0.0, "Sr": 0.01, "B": 0.0}, "lowest_empty_state_shares": {"Si": 0.0, "O": 0.41, "Hf": 0.59, "Sr": 0.0, "B": 0.0}, "threshold_shift_V": -1.47, "largest_force_left_eV_per_angstrom": 0.088, "dopants": {"B": {"effective_coordination_number": 2.91, "oxygen_bond_angstrom": 1.379, "share_of_its_oxygens_on_Si": 0.33, "share_of_its_oxygens_on_Hf": 0.67}, "Sr": {"effective_coordination_number": 4.88, "oxygen_bond_angstrom": 2.529, "share_of_its_oxygens_on_Si": 0.65, "share_of_its_oxygens_on_Hf": 0.4}}, "Si_O_Si_bridges": 42, "oxygens_on_one_Si": 11, "O_O_bonds": 0}, "structure_from_the_learned_potentials": {"cell_angstrom": [10.5, 10.5, 29.0], "elements": "Si O Si Si Si O O Si O O Si O O O O O Si O Si O O O O Si O Si Si O O O O Si O O O Si Si Si O O O Si Si Si Si O Si O O O O O O Si O O Si O O O O O O O O O Si O O Si O O Hf Hf O O O O Hf O Hf O O O O O O O Hf O O O O Hf Hf O O O Hf Hf O O Hf Hf O O O Hf O O O O O O O Hf Hf O Hf O O O O O O O O Hf O Hf O Hf Hf O O Hf O Hf O Hf O Hf Hf O O O O Sr Sr O B B B O O O O Sr B O Sr O", "tags": "000101000001100001110101011000110100001110110110101011000011010011101011212221211122111211212222122122212211221122212211112211121211211221221111111111111111111111", "positions_angstrom": [[4.517, 4.554, 6.285], [3.075, 4.313, 6.979], [4.161, 9.939, 6.303], [5.612, 6.641, 13.873], [8.043, 7.101, 6.368], [6.54, 9.92, 10.235], [4.951, 3.144, 5.629], [3.866, 0.668, 8.783], [1.1, 3.578, 8.645], [8.564, 9.489, 8.734], [5.426, 1.963, 6.646], [8.475, 0.245, 11.526], [9.863, 4.35, 13.144], [9.339, 2.092, 8.374], [1.422, 2.11, 6.538], [8.844, 5.83, 5.772], [1.598, 0.598, 7.119], [5.54, 5.582, 15.09], [5.384, 10.474, 11.22], [4.3, 7.604, 13.997], [9.036, 8.365, 6.43], [2.668, 7.707, 11.947], [6.899, 2.22, 7.211], [8.113, 8.147, 14.906], [2.257, 0.732, 8.597], [5.252, 5.126, 11.065], [8.152, 9.599, 10.362], [7.51, 6.721, 7.866], [4.508, 1.939, 8.0], [8.569, 0.456, 6.477], [0.407, 9.486, 11.673], [9.879, 8.497, 12.292], [5.689, 4.797, 7.392], [0.788, 5.668, 11.167], [2.621, 10.382, 6.083], [6.006, 6.187, 8.164], [9.541, 4.578, 6.487], [8.461, 1.982, 6.992], [4.105, 0.504, 10.347], [5.784, 5.902, 9.755], [8.683, 8.232, 11.151], [9.264, 9.726, 7.267], [2.884, 4.185, 12.259], [1.538, 6.593, 12.275], [1.624, 3.633, 7.092], [9.961, 1.205, 13.533], [8.651, 0.371, 13.186], [5.227, 0.574, 5.831], [5.637, 5.906, 12.426], [0.638, 4.596, 6.228], [0.264, 7.29, 13.046], [5.017, 7.252, 7.444], [7.412, 0.813, 14.073], [3.641, 8.639, 12.9], [9.304, 4.631, 8.121], [4.519, 5.859, 5.294], [5.155, 7.275, 5.817], [0.322, 10.137, 7.311], [6.885, 7.614, 13.959], [4.966, 9.172, 12.07], [6.736, 7.377, 5.433], [1.544, 3.338, 11.893], [4.384, 8.617, 5.396], [4.37, 9.854, 7.942], [8.95, 9.144, 13.627], [9.773, 3.552, 10.576], [0.11, 4.257, 11.781], [8.979, 3.137, 5.97], [2.331, 5.433, 13.22], [10.008, 3.449, 9.006], [3.961, 3.016, 12.731], [9.11, 7.038, 15.35], [3.694, 2.889, 22.185], [1.964, 6.44, 19.581], [8.938, 1.478, 21.7], [3.696, 1.516, 23.66], [1.947, 4.007, 21.883], [3.702, 0.093, 19.728], [0.196, 2.892, 22.181], [8.915, 2.559, 18.046], [5.484, 1.206, 19.541], [1.978, 7.808, 18.16], [5.443, 1.478, 21.699], [3.692, 6.776, 23.631], [1.869, 5.041, 18.067], [0.176, 7.866, 20.025], [5.483, 10.37, 17.859], [1.95, 9.263, 21.871], [5.47, 6.554, 19.55], [3.286, 9.34, 16.302], [7.195, 4.337, 23.704], [0.169, 5.36, 19.882], [3.691, 4.334, 23.706], [0.198, 8.147, 22.152], [5.443, 5.485, 23.269], [8.943, 4.004, 21.889], [8.991, 10.329, 18.01], [3.701, 9.573, 23.69], [8.948, 0.222, 23.277], [0.123, 9.105, 18.341], [5.443, 4.004, 21.894], [0.197, 4.337, 23.698], [7.198, 8.143, 22.156], [3.733, 3.848, 18.217], [0.194, 6.776, 23.623], [5.44, 6.732, 21.677], [3.589, 2.64, 19.957], [8.934, 6.478, 19.558], [5.452, 9.261, 21.874], [1.947, 6.736, 21.673], [1.864, 2.503, 17.946], [5.459, 2.651, 18.14], [7.192, 1.519, 23.661], [0.199, 9.574, 23.69], [0.197, 1.518, 23.651], [8.937, 1.186, 19.562], [3.699, 8.144, 22.153], [7.192, 6.777, 23.632], [7.268, 3.813, 18.281], [3.752, 7.86, 20.035], [8.995, 5.064, 18.009], [7.023, 4.051, 16.19], [8.939, 6.733, 21.674], [7.202, 9.574, 23.695], [7.222, 2.591, 20.025], [3.829, 5.348, 19.611], [0.246, 0.084, 19.802], [1.946, 5.485, 23.262], [8.989, 7.826, 18.083], [7.192, 2.89, 22.187], [0.219, 2.608, 20.015], [7.268, 9.132, 18.169], [8.944, 5.484, 23.264], [1.913, 10.36, 17.87], [5.385, 5.11, 17.478], [5.45, 0.222, 23.278], [1.951, 1.48, 21.698], [0.114, 3.915, 18.422], [8.947, 9.262, 21.872], [1.95, 0.222, 23.276], [0.811, 9.092, 16.248], [1.953, 1.209, 19.578], [3.824, 9.093, 18.322], [7.185, 0.07, 19.721], [5.563, 1.339, 12.121], [7.099, 5.327, 19.636], [0.6, 3.56, 16.262], [0.804, 6.551, 15.667], [8.994, 3.005, 14.892], [3.627, 4.942, 11.02], [5.985, 4.926, 16.205], [1.847, 3.144, 16.617], [5.123, 2.639, 12.016], [3.089, 3.456, 16.225], [5.778, 3.564, 11.243], [5.464, 7.858, 18.032], [7.371, 9.048, 16.042], [1.535, 0.834, 12.38], [1.994, 9.618, 16.62], [3.054, 9.937, 13.571], [5.369, 10.328, 15.122], [7.204, 7.875, 19.975]]}, "structure_after_r2SCAN": {"cell_angstrom": [10.5, 10.5, 29.0], "elements": "Si O Si Si Si O O Si O O Si O O O O O Si O Si O O O O Si O Si Si O O O O Si O O O Si Si Si O O O Si Si Si Si O Si O O O O O O Si O O Si O O O O O O O O O Si O O Si O O Hf Hf O O O O Hf O Hf O O O O O O O Hf O O O O Hf Hf O O O Hf Hf O O Hf Hf O O O Hf O O O O O O O Hf Hf O Hf O O O O O O O O Hf O Hf O Hf Hf O O Hf O Hf O Hf O Hf Hf O O O O Sr Sr O B B B O O O O Sr B O Sr O", "tags": "000101000001100001110101011000110100001110110110101011000011010011101011212221211122111211212222122122212211221122212211112211121211211221221111111111111111111111", "positions_angstrom": [[4.517, 4.554, 6.285], [3.075, 4.313, 6.979], [4.161, 9.939, 6.303], [5.792, 6.872, 13.703], [8.043, 7.101, 6.368], [6.588, 10.054, 10.195], [4.951, 3.144, 5.629], [3.866, 0.668, 8.783], [1.1, 3.578, 8.645], [8.564, 9.489, 8.734], [5.426, 1.963, 6.646], [8.633, 0.374, 11.319], [10.157, 4.53, 13.113], [9.339, 2.092, 8.374], [1.422, 2.11, 6.538], [8.844, 5.83, 5.772], [1.598, 0.598, 7.119], [5.969, 5.875, 14.94], [5.439, 10.56, 11.196], [4.342, 7.591, 13.796], [9.036, 8.365, 6.43], [2.83, 7.725, 11.685], [6.899, 2.22, 7.211], [8.283, 8.343, 14.543], [2.257, 0.732, 8.597], [5.419, 5.158, 11.064], [8.183, 9.66, 10.309], [7.51, 6.721, 7.866], [4.508, 1.939, 8.0], [8.569, 0.456, 6.477], [0.494, 9.478, 11.218], [10.027, 8.564, 12.026], [5.689, 4.797, 7.392], [0.932, 5.687, 10.969], [2.621, 10.382, 6.083], [6.006, 6.187, 8.164], [9.541, 4.578, 6.487], [8.461, 1.982, 6.992], [4.137, 0.597, 10.348], [5.89, 5.92, 9.739], [8.678, 8.286, 11.085], [9.264, 9.726, 7.267], [3.018, 4.239, 12.205], [1.687, 6.65, 12.038], [1.624, 3.633, 7.092], [10.313, 1.316, 13.166], [8.955, 0.535, 12.934], [5.227, 0.574, 5.831], [5.883, 6.01, 12.334], [0.638, 4.596, 6.228], [0.422, 7.39, 12.78], [5.017, 7.252, 7.444], [7.798, 1.07, 13.872], [3.691, 8.67, 12.748], [9.304, 4.631, 8.121], [4.519, 5.859, 5.294], [5.155, 7.275, 5.817], [0.322, 10.137, 7.311], [6.89, 8.064, 13.706], [5.046, 9.241, 11.997], [6.736, 7.377, 5.433], [1.702, 3.39, 11.771], [4.384, 8.617, 5.396], [4.37, 9.854, 7.942], [9.212, 9.317, 13.374], [9.838, 3.57, 10.588], [0.28, 4.316, 11.696], [8.979, 3.137, 5.97], [2.418, 5.521, 13.075], [10.008, 3.449, 9.006], [4.09, 3.094, 12.716], [9.083, 7.058, 14.854], [4.25, 2.899, 21.755], [2.524, 6.489, 19.17], [9.494, 1.488, 21.27], [4.252, 1.527, 23.23], [2.503, 4.017, 21.453], [4.199, 0.12, 19.289], [0.752, 2.902, 21.751], [9.462, 2.623, 17.603], [6.001, 1.261, 19.117], [2.566, 7.929, 17.832], [5.999, 1.488, 21.269], [4.248, 6.787, 23.201], [2.438, 5.099, 17.679], [0.703, 7.882, 19.584], [6.0, 10.455, 17.478], [2.505, 9.274, 21.441], [6.021, 6.584, 19.12], [3.804, 9.441, 15.91], [7.751, 4.347, 23.274], [0.713, 5.384, 19.468], [4.247, 4.345, 23.276], [0.754, 8.157, 21.722], [5.999, 5.495, 22.839], [9.499, 4.014, 21.459], [9.534, 10.385, 17.613], [4.257, 9.583, 23.26], [9.504, 0.232, 22.847], [0.659, 9.142, 17.914], [5.999, 4.015, 21.464], [0.753, 4.347, 23.268], [7.754, 8.153, 21.726], [4.275, 3.905, 17.854], [0.75, 6.787, 23.193], [5.996, 6.742, 21.247], [4.149, 2.654, 19.527], [9.497, 6.531, 19.118], [6.008, 9.272, 21.444], [2.503, 6.747, 21.243], [2.416, 2.578, 17.529], [6.017, 2.718, 17.717], [7.748, 1.529, 23.231], [0.755, 9.584, 23.26], [0.753, 1.528, 23.221], [9.488, 1.231, 19.139], [4.255, 8.154, 21.723], [7.748, 6.787, 23.202], [7.821, 3.877, 17.895], [4.342, 7.883, 19.618], [9.588, 5.135, 17.522], [7.48, 4.195, 15.815], [9.495, 6.743, 21.244], [7.757, 9.584, 23.265], [7.777, 2.631, 19.592], [4.369, 5.376, 19.261], [0.789, 0.104, 19.406], [2.502, 5.495, 22.832], [9.524, 7.871, 17.617], [7.748, 2.901, 21.756], [0.761, 2.631, 19.58], [7.796, 9.206, 17.805], [9.5, 5.495, 22.834], [2.335, 10.463, 17.378], [5.934, 5.216, 17.229], [6.006, 0.233, 22.848], [2.507, 1.49, 21.268], [0.686, 3.964, 18.02], [9.503, 9.272, 21.442], [2.506, 0.233, 22.846], [1.325, 9.011, 15.855], [2.468, 1.226, 19.132], [4.358, 9.121, 17.907], [7.721, 0.128, 19.323], [5.644, 1.379, 12.153], [7.696, 5.369, 19.237], [1.174, 3.652, 15.843], [0.703, 6.339, 15.2], [9.429, 2.943, 14.766], [3.8, 4.973, 10.982], [6.484, 5.105, 15.923], [2.422, 3.231, 16.206], [5.251, 2.702, 12.035], [3.673, 3.517, 15.828], [5.944, 3.597, 11.268], [6.013, 7.927, 17.62], [7.793, 9.311, 15.727], [1.724, 0.82, 11.839], [2.48, 9.636, 16.185], [2.955, 9.938, 13.294], [5.796, 10.62, 14.906], [7.764, 7.904, 19.546]]}, "run_times": ["melt and quench of 2 cells with the learned potential PET-MAD, 64 runs (162 atoms): 2,868 to 6,389 s each on 4 vCPUs (AMD EPYC).", "r²SCAN relaxation, 128 runs (162 atoms): 114 to 1,656 s each on 16 vCPUs (AMD EPYC, Intel Xeon).", "HSE06 single point, 4 runs (162 atoms): 556 to 766 s each on 16 vCPUs (AMD EPYC, Intel Xeon)."]}